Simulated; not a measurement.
{"formula": "NaMn2CrF8", "space_group": "Cmmm", "property": "Bader charges", "method": {"name": "r²SCAN+U (U = 1.7 eV on Mn and 1 eV on Cr), with Bader's analysis of the density", "program": "our DFT code", "known_error": "In our tests on over 100 crystals, our DFT code's and VASP's mean charges of an element differed by 0.01 e in the median, and by about 0.3 e at most, in perchlorates, where our DFT code's match a calculation with all the electrons."}, "notes": ["Sites are numbered by element in the order of the structure's list, and are given only where an element's atoms differ by 0.05 e or more.", "A Bader charge is not an oxidation state: in a salt it's usually smaller, and in an alloy it also counts how the atoms share the space.", "Our own script averages the atoms' charges, and gives any maximum of the density on a bond between two like atoms of a non-metal or metalloid to those atoms.", "The remaining notes are on the crystal's structure and ground state.", "In our tests on five chlorides and bromides, the gap in r²SCAN with a U was up to 1.5 eV too narrow. We have tested no fluoride, whose gap may be several eV too narrow.", "r²SCAN+U can choose the wrong magnetic order, or give one to a crystal that really has none."], "structure": {"cell": {"a": 6.802, "b": 6.833, "c": 6.585}, "sites": [["Na", "2a", 0, 0, 0], ["Mn", "4l", 0, 0.5, 0.2478], ["Cr", "2d", 0, 0, 0.5], ["F", "4i", 0, 0.3133, 0], ["F", "4j", 0, 0.2859, 0.5], ["F", "8o", 0.1935, 0, 0.2892]], "relaxed_in": "r²SCAN+U (U = 1.7 eV on Mn and 1 eV on Cr)", "starting_structure": "a calculated one from the Alexandria database"}, "values": {"mean_charges_e": {"Na": 0.91, "Mn": 1.67, "Cr": 2.06, "F": -0.79}, "charges_of_unlike_sites_e": {"F1": -0.83, "F2": -0.79, "F3": -0.77}, "mean_basin_volumes_Å3": {"Na": 7.9, "Mn": 10.2, "Cr": 7.6, "F": 14.6}}, "ground_state": {"method": "r²SCAN+U", "program": "our DFT code", "energy_above_hull_meV_per_atom": 15, "magnetic_order": "ferromagnetic"}, "run_times": {"this_property": ["Our DFT code, r²SCAN+U single point with Bader charges (12 atoms, 256 k-points, spin-polarised): 2.1 min on 4 vCPUs (Intel Xeon)."]}}